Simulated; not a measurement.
{"formula": "LiH2SI", "space_group": "Pmma", "property": "Bader charges", "method": {"name": "r²SCAN+rVV10, with Bader's analysis of the density", "program": "our DFT code", "known_error": "In our tests on over 100 crystals, our DFT code's and VASP's mean charges of an element differed by 0.01 e in the median, and by about 0.3 e at most, in perchlorates, where our DFT code's match a calculation with all the electrons."}, "notes": ["A Bader charge is not an oxidation state: in a salt it's usually smaller, and in an alloy it also counts how the atoms share the space.", "Our own script averages the atoms' charges, and gives any maximum of the density on a bond between two like atoms of a non-metal or metalloid to those atoms.", "The values leave out spin–orbit coupling.", "The remaining notes are on the crystal's structure and ground state.", "The gap in r²SCAN+rVV10 is typically 20 to 30% too narrow, by our tests.", "With spin–orbit coupling a gap in r²SCAN+rVV10 is usually too narrow, so it needn't be nearer the real one than the gap without."], "structure": {"cell": {"a": 7.11, "b": 4.274, "c": 6.415}, "sites": [["Li", "2a", 0, 0, 0], ["H", "4k", 0.25, 0.2282, 0.4374], ["S", "2e", 0.25, 0, 0.2907], ["I", "2f", 0.25, 0.5, 0.8215]], "relaxed_in": "r²SCAN+rVV10", "starting_structure": "a calculated one, made by putting other elements into a structure from the Materials Project or the Crystallography Open Database and relaxing it with the learned potential PET-OMat"}, "values": {"mean_charges_e": {"Li": 0.91, "H": 0.06, "S": -0.23, "I": -0.79}, "mean_basin_volumes_Å3": {"Li": 4.0, "H": 6.4, "S": 29.9, "I": 50.8}}, "ground_state": {"method": "r²SCAN+rVV10", "program": "our DFT code", "energy_above_hull_meV_per_atom": 7, "magnetic_order": "none"}, "run_times": {"this_property": ["Our DFT code, r²SCAN+rVV10 single point with Bader charges (10 atoms, 192 k-points): 21 s on 4 vCPUs (Intel Xeon)."]}}